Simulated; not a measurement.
{"formula": "Pd4PtSb2", "space_group": "P4/mmm", "property": "optical response and colour of a metal", "method": {"name": "r²SCAN", "program": "dft", "known_error": "In our tests on 21 metals, its reflectance near 633 nm missed the measured one by 4 percentage points in the median, but by 19 to 28 in copper, TiN and AuAl₂, and in an earlier test by 38 in VN."}, "notes": ["The spectrum is that of independent particles, without local fields or spin–orbit coupling. The free electrons' damping isn't calculated, but taken as 0.1 eV. The transitions between bands are smeared by 0.1 eV, and their lifetimes, which would smooth peaks and dips, are left out.", "A reflectance is a flat surface's at normal incidence, and the colour is that of its mirror reflection in daylight. They and ε are means over polarisations. The film is free-standing and has that mean ε, and the sunlight is AM1.5G. The sphere is far smaller than the wavelength, and a value for a range is a mean over photon energy.", "The lowest plasmon is taken as the first energy at which ε₁ rises through zero with an ε₂ under 2, or under 5 if that zero is sharp."], "values": {"unscreened_plasma_energy_of_free_electrons_eV": 4.97, "least_unscreened_plasma_energy_over_polarisations_eV": 4.92, "polarisation_of_plasmon_and_onset": "none, as they are those of the mean ε", "lowest_plasmon_eV": null, "interband_onset_eV": null, "reflectance_percent": {"450 nm": 55, "550 nm": 58, "633 nm": 61, "650 nm": 62}, "permittivity_at_633_nm": {"ε1": -5.7, "ε2": 24}, "interband_ε2": {"0.5 eV": 52, "0.75 eV": 26, "1 eV": 20, "1.25 eV": 21, "1.5 eV": 22, "2 eV": 23, "3 eV": 12, "5 eV": 7.1}, "plasmonic_quality_−ε1/ε2_at_633_nm": 0.24, "colour_CIELAB": {"L*": 81, "a*": 2, "b*": 3, "C*": 3}, "sunlight_absorbed_by_an_opaque_piece_percent": 39, "daylight_through_a_10_nm_film_percent": 23, "width_of_hyperbolic_range_eV": 0.0, "absorption_of_a_small_sphere_in_water_um2_per_um3": {"400 to 700 nm": 16, "700 to 1350 nm": 5.8}, "mean_interband_ε2_from_800_to_2500_nm": 25}, "structure": {"cell": {"a": 4.025, "c": 7.591}, "sites": [["Pd", "4i", 0, 0.5, 0.2703], ["Pt", "1a", 0, 0, 0], ["Sb", "1b", 0, 0, 0.5], ["Sb", "1c", 0.5, 0.5, 0]], "relaxed_in": "r²SCAN", "starting_structure": "a calculated one from the Alexandria database"}, "ground_state": {"method": "r²SCAN", "program": "dft", "energy_above_hull_meV_per_atom": 70, "magnetic_order": "none"}, "notes_on_the_results": {"notes": ["The free electrons' plasma energy is 4.97 eV (4.9 across c and 5.1 along c). The mean ε₁ first rises through zero at 1.38 eV, but with an ε₂ of 22 that is too damped to count as a plasmon. The mean ε has no plasmon up to 24 eV.", "Up to 8 eV, the mean ε₂ of the transitions between bands has a local peak of 29 at 1.8 eV. It is already over 1 at 0.3 eV, the lowest energy that is looked at, so no onset is given.", "At 633 nm, depending on the polarisation, it reflects 61% across c and 63% along c, a contrast of 2 points.", "The absorption of a small sphere of it in water has no strong, clear peak between 0.5 and 5 eV, but rises to 57 μm² per μm³ by 5 eV. The sphere's plasmon needs ε₁ near −3.5 and a small ε₂.", "From 4.17 eV to 4.93 eV, ε₁ is negative for one polarisation and positive for another, and that is the widest of several such stretches. But to count as hyperbolic it has to be larger in size than ε₂ in both, and no such range is 0.05 eV wide. Within that stretch it comes nearest at 4.68 eV, where ε is 0.95 + 6.8i across c and −0.88 + 6.5i along c."]}, "run_times": {"this_property": ["r²SCAN single point with independent-particle optics (7 atoms, 486 k-points, 125 bands, k·p interpolation between the k-points): 38 s on 4 vCPUs (AMD EPYC)."]}}